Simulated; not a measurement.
{"series": "Guests put into the same voids of amorphous MoN, in which only the guest changes", "guest": "K", "host": "amorphous MoN", "what": "One extra K atom, put in turn into each cell's roomiest void and the roomiest that lies 4.5 Å or more from that, and the lowest way that was found out of the place in which it comes to rest. That can be the site of a host atom, which it has pushed away. These are single hops, often uphill or with neighbours moving too, and not a path across the film.", "method": "Plane-wave PAW DFT in our DFT code, in neutral cells at the host's own lattice, with a Gaussian smearing of 0.1 eV and no vibrational terms. r²SCAN relaxed the atoms to about 0.025 eV/Å, and ran climbing-image elastic bands to 0.06, at the one k-point (¼, ¼, ¼) and without the program's default test that a top has only one unstable direction. Its energies are single points with a search for lower electronic states, on a shifted 2×2×2 mesh, with a smooth cutoff centred on 510 eV, and are extrapolated to no smearing. PBEsol and RPBE have the same structures, scaled to the host's volume in that functional, with no relaxation or search of their own, so a very low barrier can come out negative. They start from r²SCAN's state, or for a foreign guest from V to Ni afresh, with a moment on it.", "search": "The learned potential PET-MAD-S 1.6 let the guest fall, up to six times, to any lower state that it found within 2 Å or behind a barrier under 0.3 eV. It then pulled it in up to 16 directions until it rested in a well 2 Å or more away, and relaxed up to six of those paths. r²SCAN ran up to four of the lowest. From r²SCAN's start, another learned potential then made bands to up to 32 points around the guest, and r²SCAN ran up to three of the lowest. Where r²SCAN met a lower start, both searches proposed again from there, for up to six rounds in all. r²SCAN's lowest band from the last start that moves the guest 1.8 Å or more is given, with any that ends in a well preferred. In 1 of the voids a like guest's result pointed to a much lower path or site, so its path, or its whole structure with this guest in its place, was tried too, with more rounds from any lower start. ", "definitions": "The solution energy is the cell's with the guest, less the host's and that of an atom of the guest's element. Where the host relaxed to a lower state once the guest was taken out, that state is the reference (host_settled_by_eV). The barrier is the path's top over its start, and the top over the element is the sum of those two. Any settling of the glass along the path counts in its top and end. Where the guest's resting place includes the chief moves of a still lower state, which the same cell reached once a guest was taken out in another run, that one is the reference (host_settled_in_another_run_by_eV). An element's reference is its crystal, relaxed in each functional: body-centred cubic K. A rate is (kT/h) exp(−barrier/kT), with that prefactor assumed, for a guest that is already at the start. It ignores the hop back, and so is no rate of diffusion. Neighbours lie within 0.45 Å of the sum of the two covalent radii. Charges and volumes are Bader's, and are null where the program warned of unstable basins at or beside the guest, and for Be, whose charges proved erratic. Moments are Hirshfeld's, and in a host that is otherwise no magnet a small one on the cell alone may be an artefact. atoms_near lists those within 3.6 Å of the guest, by their x, y and z from it in Å. band is at the one k-point, and gives each image's distance of the guest from its start in Å, and its energy in eV. Of the other bands, an unfinished one was usually stopped as too high, so its top is no saddle, and one to no well ends under 0.05 eV below its top. band's_warnings are the program's own codes. estimated_change_at_a_relaxed_volume_eV comes from the pressures and the bulk modulus, and isn't included in any value.", "lab_check": "This missed its check. It rests on three loose measurements of Cu's activation energy, with a mark of 25% on average. The last probably includes the energy of solution, and our mean top over the element is 58% under it. We found no value that we could use for amorphous Ta–N, Ta–Si–N, Ti–Si–N, W–N or a carbide. In 32 scored cases in metallic glasses the same barrier was on average 53% off, and too low in all. So these single hops' barriers and rates shouldn't be taken for those of long-range diffusion. No solution energy was checked.", "known_errors": "Sites differ, so in nitrides and carbides a case's mean solution energy has a standard error of about 0.24 eV (34% of its typical size), and its mean barrier one of 0.23 eV (18%). In other hosts those are 0.16 eV (26%) and 0.18 eV (16%). A missed path leaves a barrier too high, and a missed site leaves a solution energy too high and usually its barrier too low. A settling of the glass that no run exposed counts as binding, and leaves a solution energy too low. The later rounds of the search lowered the first round's top by over 0.1 eV in 161 of 791 voids. In 5% of hops the motion across the top is chiefly the host's, so the barrier of the guest's own step may differ. In 15 cases, a search twice as hard from another seed moved 90 solution energies by a mean of 0.24 eV (31% of their mean size): 22 down and 14 up by over 0.1 eV, and at worst by 2.0. It moved 88 barriers by a mean of 0.29 eV (22% of their mean size): 22 down and 24 up by over 0.1 eV, and at worst by 2.5. It moved those 15 cases' mean barriers by a mean of 0.16 eV (12% of their mean size). Going from the one k-point to the mesh moved 1309 barriers of voids and vacancies by a mean of 0.05 eV (5% of their mean size), and a 3×3×3 mesh then moved 16 voids' barriers by a mean of 0.02 eV (1% of their mean size). VASP's r²SCAN, on the same structures, differed from 23 barriers by a mean of 0.005 eV (0.5% of their mean size). The test of a top's order left 13 voids' barriers unchanged, 12 of them in metallic glasses. Three more, in trial cells of nitrides, gave no comparison, as the repeat found a lower start. No larger cell was tried.", "the_host": {"cells": "3 periodic cells with no surface, chosen from four or five for a low energy and no strong Bragg peak, though so small a cell can be partly ordered or demixed. Learned potentials quenched them from the melt (NEP89, under 1 GPa, at about 400 K/ps; PET-MAD-S 1.6 at about 200 K/ps), with springs to keep hot anions from pairing. The learned PET-MAD-S 1.6 annealed each briefly and kept whichever of 430 or more local disturbances, swaps of unlike atoms among them, lowered it, and r²SCAN relaxed it to about zero stress. Such a glass can still settle further, and a deposited film can be more porous, less pure or crystalline.", "atoms_in_a_cell": {"Mo": 56, "N": 56}, "in_r²SCAN_without_spin": {"density_g_cm3": 7.95, "one_cell's_rough_bulk_modulus_GPa": 240, "states_at_the_Fermi_level_per_eV_and_atom": 0.39, "mean_Bader_charges_e": {"Mo": 1.4, "N": -1.4}}}, "over_the_voids": {"solution_energy_eV": {"count": 6, "mean": {"r²SCAN": 2.12, "PBEsol": 1.98, "RPBE": 2.55}, "r²SCAN's_range": [1.38], "r²SCAN's_standard_error": 0.17, "methods'_agreement_beyond_0.05_eV": {"on_each_member's_sign": {"agree": 6, "disagree": 0}, "on_each_pair's_order": {"agree": 13, "disagree": 1, "too_close_to_tell": 1}}}, "barrier_eV": {"count": 6, "mean": {"r²SCAN": 1.71, "PBEsol": 1.61, "RPBE": 1.45}, "r²SCAN's_range": [0.98, 3.43], "r²SCAN's_standard_error": 0.37, "methods'_agreement_beyond_0.05_eV": {"on_each_member's_sign": {"agree": 6, "disagree": 0}, "on_each_pair's_order": {"agree": 11, "disagree": 1, "too_close_to_tell": 3}}}, "top_over_the_element_eV": {"count": 6, "mean": {"r²SCAN": 3.83, "PBEsol": 3.59, "RPBE": 4.0}, "r²SCAN's_range": [2.74, 5.81], "r²SCAN's_standard_error": 0.46, "methods'_agreement_beyond_0.05_eV": {"on_each_member's_sign": {"agree": 6, "disagree": 0}, "on_each_pair's_order": {"agree": 14, "disagree": 1}}}}, "voids": [{"cell": 1, "barrier_eV": {"PBEsol": 0.87, "RPBE": 1.06}, "end_over_start_eV": {"PBEsol": -0.55, "RPBE": -0.49}, "log10_of_the_hop's_rate_per_s": {"100 °C": {"r²SCAN": -5.4, "PBEsol": 1.2, "RPBE": -1.4, "spread": 6.6}, "400 °C": {"r²SCAN": 3.0, "PBEsol": 6.7, "RPBE": 5.2, "spread": 3.7}}, "in_r²SCAN": {"start's_distance_from_the_void_Å": 0.6, "at_the_start": {"neighbours": {"Mo": {"count": 14, "shortest_Å": 2.83, "mean_Å": 3.5}, "N": {"count": 6, "shortest_Å": 2.37, "mean_Å": 2.56}}, "charge_e": 0.72, "volume_Å³": 14.0, "moment_μB": 0.0, "cell's_moment_μB": 0.7, "atoms_near": "N 0.04 -2.25 -0.72; N 0.40 2.37 0.27; N -1.17 -1.17 1.85; N 1.90 -0.26 1.74; N -1.36 1.23 -1.93; N -2.60 -0.59 -0.88; Mo 1.87 1.89 -0.97; Mo -0.49 -2.96 1.23; Mo -2.89 1.38 -0.55; Mo -1.88 -2.42 -1.28; Mo -2.95 -1.23 0.91; Mo 0.43 -0.60 3.24; N -2.92 0.92 1.44; Mo -0.23 0.38 -3.39; Mo -1.43 2.58 1.75; N 1.53 1.16 -2.84; N 3.35 0.36 -0.93; N -0.62 1.33 3.22"}, "host_atoms_displaced_over_1_Å_at_the_start": {"Mo": 2}, "rise_in_the_cell's_pressure_on_insertion_GPa": 2.33, "estimated_change_at_a_relaxed_volume_eV": {"solution_energy": -0.1, "barrier": 0.03}, "at_the_top": {"neighbours": {"Mo": {"count": 10, "shortest_Å": 2.52, "mean_Å": 3.29}, "N": {"count": 6, "shortest_Å": 2.3, "mean_Å": 2.56}}, "charge_e": 0.68, "volume_Å³": 13.3, "moment_μB": 0.0, "cell's_moment_μB": 0.1}, "moving_most_across_the_top": "the guest", "at_the_end": {"neighbours": {"Mo": {"count": 12, "shortest_Å": 2.9, "mean_Å": 3.35}, "N": {"count": 7, "shortest_Å": 2.41, "mean_Å": 2.56}}, "charge_e": 0.68, "volume_Å³": 13.0, "moment_μB": 0.0}, "jump_Å": 3.8, "neighbours_left_behind": 14, "other_atoms_that_moved_over_1_Å": ["N 2.3", "N 2.2", "Mo 2.0", "N 1.2", "N 1.2", "Mo 1.2"], "band": [[0.0, 0.0], [0.0, 0.39], [0.1, 0.34], [0.3, 1.1], [0.4, 0.3], [0.6, 0.07], [2.5, 1.27], [3.7, 0.46], [3.8, -0.5], [3.8, -0.24], [3.8, -0.3]], "band's_warnings": ["neb_end_point"], "other_bands'_tops_eV": ["1.96"], "moved_with_spin": false, "rise_in_the_cell's_pressure_from_start_to_top_GPa": -0.44}}, {"cell": 1, "solution_energy_eV": {"r²SCAN": 1.88, "PBEsol": 1.85}, "barrier_eV": {"r²SCAN": 0.98, "PBEsol": 0.87, "RPBE": 0.76}, "top_over_the_element_eV": {"r²SCAN": 2.86, "PBEsol": 2.73, "RPBE": 3.2}, "end_over_start_eV": {"r²SCAN": 0.29, "PBEsol": 0.18, "RPBE": 0.14}, "log10_of_the_hop's_rate_per_s": {"100 °C": {"r²SCAN": -0.3, "PBEsol": 1.1, "RPBE": 2.6, "spread": 2.9}, "400 °C": {"r²SCAN": 5.8, "PBEsol": 6.6, "RPBE": 7.4, "spread": 1.6}}, "in_r²SCAN": {"start's_distance_from_the_void_Å": 1.1, "at_the_start": {"neighbours": {"Mo": {"count": 11, "shortest_Å": 2.69, "mean_Å": 3.27}, "N": {"count": 6, "shortest_Å": 2.5, "mean_Å": 2.61}}, "charge_e": 0.66, "volume_Å³": 13.6, "moment_μB": 0.0}, "host_atoms_displaced_over_1_Å_at_the_start": {"N": 1}, "rise_in_the_cell's_pressure_on_insertion_GPa": 3.05, "estimated_change_at_a_relaxed_volume_eV": {"solution_energy": -0.17, "barrier": -0.1}, "at_the_top": {"neighbours": {"Mo": {"count": 11, "shortest_Å": 2.67, "mean_Å": 3.29}, "N": {"count": 6, "shortest_Å": 2.31, "mean_Å": 2.68}}, "charge_e": 0.66, "volume_Å³": 14.2, "moment_μB": 0.0, "atoms_near": "N -1.98 0.94 -0.72; N 0.60 -1.13 2.04; N 2.18 -1.15 -0.23; Mo 2.15 0.23 1.57; N 2.16 1.71 0.10; Mo -0.94 1.03 -2.50; Mo -2.65 0.60 0.97; N -2.31 -1.34 1.36; Mo 2.16 -0.50 -2.14; N 0.40 -0.18 -3.09; Mo 1.13 -2.85 -0.84; Mo -0.84 -2.78 1.34; N -1.36 0.98 2.79; Mo 1.47 2.56 -1.61; N 1.29 1.97 2.57"}, "moving_most_across_the_top": "the guest", "at_the_end": {"neighbours": {"Mo": {"count": 14, "shortest_Å": 2.54, "mean_Å": 3.39}, "N": {"count": 7, "shortest_Å": 2.51, "mean_Å": 2.69}}, "charge_e": 0.67, "volume_Å³": 13.6, "moment_μB": 0.0}, "jump_Å": 4.97, "neighbours_left_behind": 13, "other_atoms_that_moved_over_1_Å": [], "band": [[0.0, 0.0], [0.5, 0.12], [1.1, 0.26], [1.7, 0.48], [2.2, 0.92], [2.7], [3.5, 1.0], [3.9, 0.91], [4.4, 0.64], [4.7, 0.54], [5.0, 0.43]], "proposed_paths_that_gave_no_band": 1, "moved_with_spin": false, "rise_in_the_cell's_pressure_from_start_to_top_GPa": 0.87}}, {"cell": 2, "doubts": ["Some of these results are doubtful; see the notes after them."], "solution_energy_eV": {"PBEsol": 2.32, "RPBE": 2.97}, "barrier_eV": {"r²SCAN": 1.14, "PBEsol": 1.13, "RPBE": 1.0}, "top_over_the_element_eV": {"r²SCAN": 3.58, "PBEsol": 3.45, "RPBE": 3.97}, "end_over_start_eV": {"r²SCAN": 0.07, "PBEsol": 0.21, "RPBE": 0.27}, "log10_of_the_hop's_rate_per_s": {"100 °C": {"r²SCAN": -2.6, "PBEsol": -2.4, "RPBE": -0.6, "spread": 2.0}, "400 °C": {"r²SCAN": 4.6, "PBEsol": 4.7, "RPBE": 5.7, "spread": 1.1}}, "host_settled_by_eV": {"r²SCAN": 0.33}, "in_r²SCAN": {"start's_distance_from_the_void_Å": 0.5, "at_the_start": {"neighbours": {"Mo": {"count": 11, "shortest_Å": 2.73, "mean_Å": 3.26}, "N": {"count": 7, "shortest_Å": 2.37, "mean_Å": 2.62}}, "charge_e": 0.65, "volume_Å³": 12.8, "moment_μB": 0.0, "cell's_moment_μB": 0.1}, "host_atoms_displaced_over_1_Å_at_the_start": {"N": 1}, "rise_in_the_cell's_pressure_on_insertion_GPa": 2.17, "estimated_change_at_a_relaxed_volume_eV": {"solution_energy": -0.11, "barrier": -0.09}, "at_the_top": {"neighbours": {"Mo": {"count": 11, "shortest_Å": 2.75, "mean_Å": 3.27}, "N": {"count": 6, "shortest_Å": 2.34, "mean_Å": 2.57}}, "charge_e": 0.64, "volume_Å³": 13.2, "moment_μB": 0.0, "cell's_moment_μB": 0.6}, "moving_most_across_the_top": "N, 3.8 Å from the guest", "at_the_end": {"neighbours": {"Mo": {"count": 12, "shortest_Å": 2.46, "mean_Å": 3.23}, "N": {"count": 7, "shortest_Å": 2.34, "mean_Å": 2.66}}, "charge_e": 0.64, "volume_Å³": 12.9, "moment_μB": 0.0, "cell's_moment_μB": 1.1}, "jump_Å": 2.21, "neighbours_left_behind": 8, "other_atoms_that_moved_over_1_Å": ["N 1.5", "Mo 1.4", "N 1.1"], "band": [[0.0, 0.0], [0.0, 0.17], [0.1, 0.43], [0.1, 0.21], [0.1, 0.45], [0.1, 0.95], [0.1, 1.07], [0.2, 0.58], [0.8, 0.5], [2.1, 0.03], [2.2, 0.1]], "band's_warnings": ["neb_end_point"], "other_bands'_tops_eV": ["1.12", "2.15 (unfinished)", "4.36 (unfinished)"], "moved_with_spin": false, "rise_in_the_cell's_pressure_from_start_to_top_GPa": 0.87}, "notes_on_the_results": {"doubts": ["The motion across the top is chiefly that of other atoms, so the barrier of the hopping atom's own step may differ.", "The host settled by 0.3 eV around this guest, so its cell is no longer quite the one that other guests met."]}}, {"cell": 2, "took_the_site_of_a_host_atom": "Mo", "solution_energy_eV": {"r²SCAN": 2.38, "PBEsol": 2.04, "RPBE": 2.5}, "barrier_eV": {"r²SCAN": 3.43, "PBEsol": 3.25, "RPBE": 2.92}, "top_over_the_element_eV": {"r²SCAN": 5.81, "PBEsol": 5.29, "RPBE": 5.43}, "end_over_start_eV": {"r²SCAN": 3.11, "PBEsol": 2.95, "RPBE": 2.72}, "log10_of_the_hop's_rate_per_s": {"100 °C": {"r²SCAN": -33.4, "PBEsol": -31.0, "RPBE": -26.6, "spread": 6.8}, "400 °C": {"r²SCAN": -12.5, "PBEsol": -11.2, "RPBE": -8.7, "spread": 3.8}}, "host_settled_in_another_run_by_eV": {"r²SCAN": 0.24}, "in_r²SCAN": {"start's_distance_from_the_void_Å": 2.4, "at_the_start": {"neighbours": {"Mo": {"count": 11, "shortest_Å": 3.0, "mean_Å": 3.45}, "N": {"count": 7, "shortest_Å": 2.44, "mean_Å": 2.81}}, "charge_e": 0.74, "volume_Å³": 15.2, "moment_μB": 0.0}, "host_atoms_displaced_over_1_Å_at_the_start": {"Mo": 3, "N": 2}, "rise_in_the_cell's_pressure_on_insertion_GPa": 3.86, "estimated_change_at_a_relaxed_volume_eV": {"solution_energy": -0.19, "barrier": -0.47}, "at_the_top": {"neighbours": {"Mo": {"count": 10, "shortest_Å": 2.65, "mean_Å": 3.37}, "N": {"count": 5, "shortest_Å": 2.31, "mean_Å": 2.7}}, "charge_e": 0.73, "volume_Å³": 15.7, "moment_μB": 0.0, "atoms_near": "N 0.05 1.99 -1.19; N 0.39 -1.83 1.53; Mo -1.44 -1.22 1.87; N -2.50 -1.25 0.08; N -1.96 0.68 2.01; Mo 1.92 1.68 -1.50; N -1.96 0.76 -2.28; Mo -0.09 1.08 -3.02; Mo 0.95 -3.09 -0.16; N 2.87 -0.76 1.39; N 0.25 -0.82 -3.24; N 2.54 -1.97 -0.96; Mo 1.57 -0.90 2.95; N 1.34 1.05 3.02; Mo 2.15 -0.94 -2.58; N 3.06 1.71 0.03; Mo -1.77 2.67 -1.51"}, "moving_most_across_the_top": "the guest", "at_the_end": {"neighbours": {"Mo": {"count": 10, "shortest_Å": 2.76, "mean_Å": 3.3}, "N": {"count": 6, "shortest_Å": 2.45, "mean_Å": 2.66}}, "charge_e": 0.7, "volume_Å³": 14.6, "moment_μB": 0.0}, "jump_Å": 2.69, "neighbours_left_behind": 12, "other_atoms_that_moved_over_1_Å": ["Mo 2.2", "N 1.4"], "band": [[0.0, 0.0], [0.1, 0.11], [0.2, 0.3], [0.2, 0.64], [0.1, 0.26], [0.2, 0.61], [0.1, 0.2], [0.2, 0.79], [0.4, 2.31], [1.8, 3.33], [2.7, 3.0]], "band's_warnings": ["neb_end_point"], "moved_with_spin": false, "rise_in_the_cell's_pressure_from_start_to_top_GPa": 2.88}}, {"cell": 3, "doubts": ["Some of these results are doubtful; see the notes after them."], "solution_energy_eV": {"r²SCAN": 1.38, "PBEsol": 1.27, "RPBE": 1.85}, "barrier_eV": {"r²SCAN": 1.36, "PBEsol": 1.27, "RPBE": 1.03}, "top_over_the_element_eV": {"r²SCAN": 2.74, "PBEsol": 2.54, "RPBE": 2.88}, "end_over_start_eV": {"r²SCAN": 0.68, "PBEsol": 0.72, "RPBE": 0.39}, "log10_of_the_hop's_rate_per_s": {"100 °C": {"r²SCAN": -5.5, "PBEsol": -4.3, "RPBE": -1.0, "spread": 4.5}, "400 °C": {"r²SCAN": 3.0, "PBEsol": 3.6, "RPBE": 5.4, "spread": 2.4}}, "in_r²SCAN": {"start's_distance_from_the_void_Å": 0.4, "at_the_start": {"neighbours": {"Mo": {"count": 13, "shortest_Å": 2.89, "mean_Å": 3.4}, "N": {"count": 7, "shortest_Å": 2.37, "mean_Å": 2.59}}, "charge_e": 0.72, "volume_Å³": 13.6, "moment_μB": 0.0, "atoms_near": "N -0.41 -1.52 -1.78; N -1.85 -0.23 1.59; N 1.97 1.30 0.83; N 1.32 1.09 -1.87; N 2.16 -1.45 -0.51; N -1.17 2.37 0.52; Mo 0.33 2.11 1.94; N -0.11 -2.74 1.12; Mo -2.63 -1.47 0.35; Mo 0.82 -2.92 -0.61; Mo 3.06 0.34 -0.76; Mo 1.68 2.69 -0.65; Mo 1.01 -0.49 -3.09; Mo -2.94 1.31 0.64; N 0.33 0.61 3.23; N -3.15 -0.19 -1.06; Mo -1.03 -1.72 2.72; N -1.87 1.45 -2.59"}, "host_atoms_displaced_over_1_Å_at_the_start": {"Mo": 1, "N": 2}, "rise_in_the_cell's_pressure_on_insertion_GPa": 3.34, "estimated_change_at_a_relaxed_volume_eV": {"solution_energy": -0.21, "barrier": -0.16}, "at_the_top": {"neighbours": {"Mo": {"count": 11, "shortest_Å": 2.94, "mean_Å": 3.36}, "N": {"count": 7, "shortest_Å": 2.37, "mean_Å": 2.62}}, "charge_e": 0.71, "volume_Å³": 13.9, "moment_μB": 0.0, "cell's_moment_μB": 0.4, "atoms_near": "N 1.97 -0.82 -1.02; N -1.13 -0.30 -2.10; N -2.14 0.89 1.17; N -1.10 -1.84 1.48; N 1.47 2.11 0.52; N 1.75 -1.05 1.90; Mo -2.91 -0.36 -0.11; N 0.83 1.96 -2.06; Mo -1.15 -0.29 2.74; Mo 2.65 1.16 -1.06; Mo 2.20 0.90 2.04; Mo -0.16 2.80 1.62; Mo 0.47 0.48 -3.29; Mo 2.85 -1.90 0.37; Mo 1.42 -2.68 -1.71; Mo 0.59 -2.68 2.27"}, "moving_most_across_the_top": "Mo, 4.3 Å from the guest", "at_the_end": {"neighbours": {"Mo": {"count": 12, "shortest_Å": 3.0, "mean_Å": 3.39}, "N": {"count": 8, "shortest_Å": 2.39, "mean_Å": 2.69}}, "charge_e": 0.72, "volume_Å³": 14.0, "moment_μB": 0.0, "cell's_moment_μB": 0.5}, "jump_Å": 2.15, "neighbours_left_behind": 10, "other_atoms_that_moved_over_1_Å": ["Mo 2.1", "N 1.2"], "band": [[0.0, 0.0], [0.2, 0.27], [0.3, 0.71], [0.8, 0.69], [1.2, 0.11], [1.3, 0.5], [1.3, 0.55], [1.1, 1.24], [1.2, 1.09], [1.2, 0.84], [2.1, 0.62]], "moved_with_spin": false, "rise_in_the_cell's_pressure_from_start_to_top_GPa": 1.18}, "notes_on_the_results": {"doubts": ["The motion across the top is chiefly that of other atoms, so the barrier of the hopping atom's own step may differ."]}}, {"cell": 3, "solution_energy_eV": {"r²SCAN": 2.19, "PBEsol": 2.05, "RPBE": 2.57}, "barrier_eV": {"r²SCAN": 1.98, "PBEsol": 2.27, "RPBE": 1.92}, "top_over_the_element_eV": {"r²SCAN": 4.18, "PBEsol": 4.32, "RPBE": 4.49}, "end_over_start_eV": {"r²SCAN": 1.79, "PBEsol": 1.97, "RPBE": 1.7}, "log10_of_the_hop's_rate_per_s": {"100 °C": {"r²SCAN": -13.9, "PBEsol": -17.7, "RPBE": -13.0, "spread": 4.7}, "400 °C": {"r²SCAN": -1.7, "PBEsol": -3.8, "RPBE": -1.2, "spread": 2.6}}, "host_settled_in_another_run_by_eV": {"r²SCAN": 0.31}, "in_r²SCAN": {"start's_distance_from_the_void_Å": 1.2, "at_the_start": {"neighbours": {"Mo": {"count": 12, "shortest_Å": 3.09, "mean_Å": 3.43}, "N": {"count": 9, "shortest_Å": 2.46, "mean_Å": 2.81}}, "charge_e": 0.73, "volume_Å³": 14.5, "moment_μB": 0.0, "atoms_near": "N -2.28 -0.89 0.20; N -0.15 2.00 1.45; N 1.75 -1.63 -0.69; N -0.49 1.95 -1.85; N 2.78 0.74 -0.46; N 1.53 -1.38 2.17; N -1.26 -0.20 2.74; N -0.54 -0.92 -2.86; Mo 1.78 2.36 0.89; Mo 2.91 -0.64 0.91; Mo -2.41 -0.75 -1.86; N -0.39 -2.98 0.93; Mo 0.37 -2.50 -1.88; Mo -0.48 3.24 -0.27; Mo -1.78 -2.04 1.92; Mo -2.03 1.61 2.08; Mo 1.55 -3.11 0.66; Mo 2.79 -0.72 -2.09"}, "host_atoms_displaced_over_1_Å_at_the_start": {"Mo": 3, "N": 4}, "rise_in_the_cell's_pressure_on_insertion_GPa": 3.13, "estimated_change_at_a_relaxed_volume_eV": {"solution_energy": -0.26, "barrier": -0.44}, "at_the_top": {"neighbours": {"Mo": {"count": 9, "shortest_Å": 2.61, "mean_Å": 3.34}, "N": {"count": 5, "shortest_Å": 2.35, "mean_Å": 2.63}}, "charge_e": 0.71, "volume_Å³": 15.2, "moment_μB": 0.0, "atoms_near": "N 1.16 1.37 -1.52; N 1.25 0.83 1.90; N -1.04 -1.93 1.10; Mo -0.86 -1.81 -1.67; Mo -0.54 0.46 2.78; N -1.50 1.94 1.64; N -2.19 -0.45 -1.93; Mo 1.38 2.83 -0.20; N 1.04 -1.84 -2.47; N -3.26 0.44 0.13; Mo 1.27 0.14 -3.07; Mo -2.90 -1.36 0.94; Mo 3.08 0.96 1.48; Mo -0.19 2.49 -2.55"}, "moving_most_across_the_top": "the guest", "at_the_end": {"neighbours": {"Mo": {"count": 9, "shortest_Å": 2.75, "mean_Å": 3.12}, "N": {"count": 7, "shortest_Å": 2.35, "mean_Å": 2.59}}, "charge_e": 0.65, "volume_Å³": 13.0, "moment_μB": 0.0}, "jump_Å": 2.89, "neighbours_left_behind": 14, "other_atoms_that_moved_over_1_Å": ["N 1.2"], "band": [[0.0, 0.0], [0.0, 0.15], [0.0, -0.01], [0.2, -0.02], [0.4, 0.29], [1.0, 1.24], [1.9, 2.01], [2.7, 1.8], [2.9, 1.83]], "band's_warnings": ["neb_end_point"], "other_bands'_tops_eV": ["2.80 (unfinished)", "5.89 (unfinished)"], "moved_with_spin": false, "rise_in_the_cell's_pressure_from_start_to_top_GPa": 2.51}}], "run_times": ["a search for paths on the learned potential PET-MAD-S 1.6 (113 atoms): 6,193 s on 16 vCPUs (AMD EPYC).", "r²SCAN relaxations and elastic bands in our DFT code, for a guest in a void, 10 runs (113 atoms): 20 to 122 s each on one H100.", "searches for saddles and their ends with a learned potential, and not DFT, 6 runs (113 atoms): 6 to 46 s each on one shared H100.", "searches for lower electronic states, and single points in r²SCAN, PBEsol and RPBE, in our DFT code, 8 runs (112 to 113 atoms): 39 to 151 s each on one H100.", "r²SCAN relaxation of an element's crystal in our DFT code (1 atoms): 8 s on 8 vCPUs (AMD EPYC).", "PBEsol relaxation of an element's crystal in our DFT code (1 atoms): 7 s on 8 vCPUs (AMD EPYC).", "RPBE relaxation of an element's crystal in our DFT code (1 atoms): 8 s on 8 vCPUs (AMD EPYC).", "searches for lower electronic states, and single points in r²SCAN, PBEsol and RPBE, in our DFT code, 2 runs (112 atoms): 28 to 36 s each on one H200."]}